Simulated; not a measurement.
{"formula": "CsRbSb2Se4", "space_group": "C2", "property": "Bader charges", "method": {"name": "r²SCAN+rVV10, with Bader's analysis of the density", "program": "our DFT code", "known_error": "In our tests on over 100 crystals, our DFT code's and VASP's mean charges of an element differed by 0.01 e in the median, and by about 0.3 e at most, in perchlorates, where our DFT code's match a calculation with all the electrons."}, "notes": ["A Bader charge is not an oxidation state: in a salt it's usually smaller, and in an alloy it also counts how the atoms share the space.", "Our own script averages the atoms' charges, and gives any maximum of the density on a bond between two like atoms of a non-metal or metalloid to those atoms.", "The values leave out spin–orbit coupling.", "The remaining notes are on the crystal's structure and ground state.", "The gap in r²SCAN+rVV10 is typically 20 to 30% too narrow, by our tests."], "structure": {"cell": {"a": 9.409, "b": 10.281, "c": 7.181, "beta": 119.63}, "sites": [["Cs", "2a", 0, 0, 0], ["Rb", "2b", 0, 0.3079, 0.5], ["Sb", "2a", 0, 0.5711, 0], ["Sb", "2b", 0, 0.7372, 0.5], ["Se", "4c", 0.2002, 0.5855, 0.4597], ["Se", "4c", 0.2017, 0.7224, 0.9622]], "relaxed_in": "r²SCAN+rVV10", "starting_structure": "a calculated one from the Open Quantum Materials Database"}, "values": {"mean_charges_e": {"Cs": 0.79, "Rb": 0.82, "Sb": 0.93, "Se": -0.87}, "mean_basin_volumes_Å3": {"Cs": 39.1, "Rb": 31.0, "Sb": 32.3, "Se": 40.4}}, "ground_state": {"method": "r²SCAN+rVV10", "program": "our DFT code", "energy_above_hull_meV_per_atom": 35, "magnetic_order": "none"}, "run_times": {"this_property": ["Our DFT code, r²SCAN+rVV10 single point with Bader charges (8 atoms, 144 k-points): 59 s on 4 vCPUs (Intel Xeon)."]}}